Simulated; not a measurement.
{"formula": "HgIrF6", "space_group": "R-3", "property": "refractive index and optical absorption", "method": {"name": "r²SCAN by independent particles, moved to HSE06's gap, without excitons, local fields, phonons or spin–orbit coupling", "program": "dft", "known_error": "We have no test on magnets, and in our tests on 54 other crystals with direct gaps over 1.2 eV, it missed the refractive index measured below the gap by 3% on average."}, "notes": ["Spin–orbit coupling, which is left out, may change the gap and this spectrum.", "The onsets share the error of HSE06's gap. In our one test on a magnet of a 4d or 5d metal HSE06's gap was about 2 eV wider than the measured one, and in 44 magnetic insulators of 3d metals it missed by 0.7 eV on average.", "The remaining notes are on the crystal's structure and ground state.", "The ground state's two gaps alone don't show whether spin–orbit coupling has inverted the bands.", "With spin–orbit coupling a gap in r²SCAN is usually too narrow, unless the bands are inverted, so it needn't be nearer the real one than the gap without.", "The magnetic orders were compared without spin–orbit coupling, which is strong on Ir, and can change which is lowest.", "r²SCAN can choose the wrong magnetic order, or give one to a crystal that really has none."], "caution": "Some of these results are doubtful; see the notes after them.", "values": {"refractive_index_at_long_wavelengths": 1.8, "electronic_permittivity": 3.26, "refractive_index_at_589_nm": 1.95, "refractive_index_at_589_nm_by_polarisation": {"across c": 1.89, "along c": 2.06}, "birefringence_at_long_wavelengths": 0.055, "birefringence_at_589_nm": 0.198, "abbe_number": null, "onset_of_direct_absorption_at_1_per_μm_eV": 2.09, "onset_above_band_gap_eV": 0.1, "onset_of_direct_absorption_at_10_per_μm_eV": 3.69, "direct_absorption_at_589_nm_per_μm": 1.2, "efficiency_of_an_ideal_solar_cell_0.5_μm_thick_by_direct_absorption_percent": 14.3}, "structure": {"cell": {"a": 5.161, "c": 14.868}, "sites": [["Hg", "3a", 0, 0, 0], ["Ir", "3b", 0, 0, 0.5], ["F", "18f", 0.0258, 0.3151, 0.4229]], "relaxed_in": "r²SCAN", "starting_structure": "a calculated one, made by putting other elements into a structure from the Materials Project or the Crystallography Open Database and relaxing it with the learned potential PET-OMat"}, "ground_state": {"method": "r²SCAN", "program": "dft", "energy_above_hull_meV_per_atom": 0, "magnetic_order": "antiferromagnetic", "kind_of_order_is_decided_in_this_method": false}, "notes_on_the_results": {"notes": ["Every transition is moved up by 1.55 eV, which makes the least direct gap 2.00 eV, as in HSE06. That is also its band gap.", "The transition across r²SCAN's least direct gap is forbidden or nearly so: its Kane energy 2|p|²/m is under 0.01 eV. No transition at that point up to 3.0 eV higher has a mean Kane energy of 1 eV.", "Some polarisation reaches 1 per μm at 2.03 eV, and each has done so by 2.20 eV. But they don't all reach it at once until 3.19 eV. By axis, it is first reached at 2.13 eV across c and 2.04 eV along c.", "Up to 9 eV, the mean ε₂, smoothed by 0.1 eV, has 5 peaks, of which the lowest in energy and the most prominent are 0.34 at 2.2 eV, 2.6 at 4.2 eV, 2.4 at 5.7 eV and 3.0 at 7.8 eV.", "Light of 589 nm lies above the direct gap, so the index there is the real part of a complex one, which we haven't tested and which can change fast with the wavelength. The mean index rises by 0.0154 from 656 to 486 nm, for an Abbe number of 61.7, which doesn't count, since the crystal absorbs at or near those wavelengths.", "Sunlight (AM1.5G) offers 14.6 mA/cm² above the band gap of 2.00 eV, of which a film 500 nm thick on a mirror, with no reflection at its front, absorbs 9.2. With only the radiative loss of a perfect absorber with that gap, a film's efficiency would be 14.3%. That is as uncertain as the absorption near the edge.", "The shift exceeds the gap that it corrects, so the strength of the absorption near the edge is uncertain. Where that absorption is strong, the index is uncertain too, even at long wavelengths. In a magnet one shift for all transitions is crude, and those within an ion's own shell, which colour many such crystals, are missing. If p, d or f levels of Hg and Ir form a band edge, spin–orbit coupling mixes them, which can brighten a weak or forbidden transition, though not one that parity forbids, and can shrink the spread between polarisations.", "The order of its spins splits polarisations that the given structure makes alike, so the spread of the onsets is unsure, and the birefringence may owe something to that order.", "The remaining notes are on the crystal's structure and ground state.", "The magnetic order is undecided, since the lowest states are too close to rank with confidence.", "The gap depends on the order: in r²SCAN and on the same k-points, another state, with a net moment of 1.0 μB per formula unit, has a gap that is 0.11 eV narrower.", "Without a U, the gap in r²SCAN of a compound with moments on an open d shell can be several times too narrow.", "Spin–orbit coupling takes the ground state's largest spin moment from 0.52 to 0.28 μB."]}, "run_times": {"this_property": ["HSE06 single point with band energies (16 atoms, 36 k-points, bands at 8 k-points, spin-polarised): 2.1 min on 16 vCPUs (Intel Xeon).", "r²SCAN single point with independent-particle optics (16 atoms, 216 k-points, 138 bands, k·p interpolation between the k-points, spin-polarised): 86 s on 16 vCPUs (Intel Xeon).", "r²SCAN single point with independent-particle optics (16 atoms, 216 k-points, 1 k-point for the optics, 29 empty bands, spin-polarised): 95 s on 16 vCPUs (Intel Xeon).", "Together these used 81 vCPU-minutes."]}}